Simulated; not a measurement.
{"formula": "Cs2TiI5", "space_group": "I4mm", "property": "altermagnetism and spin splitting", "method": {"name": "r²SCAN+U+rVV10 (U = 1.4 eV on Ti)", "program": "dft", "known_error": "Its classing of a given order agreed with a second analysis for all 137 antiferromagnets in our tests, so it is as sure as the calculated order and structure."}, "notes": ["In the calculated order, spins are opposed in all of the Ti–Ti pairs at 7.99 Å and in none at 8.59 Å. The real crystal's pattern can be another.", "The values leave out spin–orbit coupling.", "The remaining notes are on the crystal's structure and ground state.", "In our tests on five chlorides and bromides, the gap in r²SCAN with a U was up to 1.5 eV too narrow.", "r²SCAN+U+rVV10 can choose the wrong magnetic order, or give one to a crystal that really has none.", "A U can give moments to a compound with one d electron that really has none, as it does the metal SrVO₃, and VO₂, whose ions really pair."], "values": {"is_altermagnet": false, "largest_spin_moment_within_a_sphere_μB": 0.91}, "structure": {"cell": {"a": 8.594, "c": 10.374}, "sites": [["Cs", "4b", 0, 0.5, 0], ["Ti", "2a", 0, 0, 0.1983], ["I", "2a", 0, 0, 0.9479], ["I", "8c", 0.2257, 0.2257, 0.2518]], "relaxed_in": "r²SCAN+U+rVV10 (U = 1.4 eV on Ti)", "starting_structure": "a calculated one from the Alexandria database"}, "ground_state": {"method": "r²SCAN+U+rVV10", "program": "dft", "energy_above_hull_meV_per_atom": 61, "magnetic_order": "antiferromagnetic"}, "notes_on_the_results": {"notes": ["It isn't an altermagnet, since a translation takes one spin's atoms to the other's, which makes the two spins' bands the same at every k-point. None of the orders that were searched is one.", "The remaining notes are on the crystal's structure and ground state.", "The spins lie 8.0 Å or more apart and hardly couple, so they would be paramagnetic at all but the lowest temperatures."]}}